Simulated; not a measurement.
{"formula": "Cs2MnRhS4", "space_group": "C2/c", "property": "electric field gradients and quadrupole couplings", "method": {"name": "r²SCAN+rVV10", "program": "dft", "known_error": "In our tests on 74 crystals, none a known magnet or with a U, 83 quadrupole couplings lay typically 10% from the measured ones, but small ones can be far off, and in four salts with nearly degenerate d orbitals Fe's Mössbauer splittings were mostly 1.6 to 3 times too large."}, "notes": ["The gradients are for atoms at rest. Vzz is the tensor's principal value of largest size. A coupling is the size of eQVzz/h, for the isotope's tabulated quadrupole moment Q (Stone, IAEA, INDC(NDS)-0833, 2021). A site's number counts its element's sites in the structure's order.", "The gradients are those of the magnetic state, whose order, uneven filling of the orbitals or slight distortion can give a site a gradient or an asymmetry that the structure's symmetry forbids. Where it makes a site's atoms differ, the largest is given. An NQR line leaves out the hyperfine field of that order, which would split it.", "The remaining notes are on the crystal's structure and ground state.", "r²SCAN+rVV10 can choose the wrong magnetic order, or give one to a crystal that really has none."], "caution": "Some of these results are doubtful; see the notes after them.", "values": {"sites": {"Cs": {"Vzz_1e21_V_per_m2": 5.85, "asymmetry": 0.59, "isotope": "133Cs", "quadrupole_coupling_size_MHz": 0.485, "highest_NQR_line_MHz": 0.1}, "Mn": {"Vzz_1e21_V_per_m2": 2.6, "asymmetry": 0.32, "Vzz_axis": "at 37° to its shortest bond (to S)", "isotope": "55Mn", "quadrupole_coupling_size_MHz": 20.8, "highest_NQR_line_MHz": 6.11}, "Rh": {"Vzz_1e21_V_per_m2": -12.9, "asymmetry": 0.37}, "S1": {"Vzz_1e21_V_per_m2": -12.5, "asymmetry": 0.89, "isotope": "33S", "quadrupole_coupling_size_MHz": 20.9, "highest_NQR_line_MHz": 11.8}, "S2": {"Vzz_1e21_V_per_m2": 6.33, "asymmetry": 0.89, "isotope": "33S", "quadrupole_coupling_size_MHz": 10.6, "highest_NQR_line_MHz": 5.97}}}, "structure": {"cell": {"a": 14.286, "b": 5.388, "c": 13.034, "beta": 117.7}, "sites": [["Cs", "8f", 0.1783, 0.2345, 0.0967], ["Mn", "4e", 0, 0.4831, 0.25], ["Rh", "4e", 0, 0.9852, 0.25], ["S", "8f", 0.0603, 0.2738, 0.6577], ["S", "8f", 0.1326, 0.246, 0.3694]], "relaxed_in": "r²SCAN+rVV10", "starting_structure": "a calculated one from the Alexandria database"}, "ground_state": {"method": "r²SCAN+rVV10", "program": "dft", "energy_above_hull_meV_per_atom": 126, "magnetic_order": "antiferromagnetic"}, "notes_on_the_results": {"notes": ["By Löwdin's projections, Mn's d orbitals hold 5.64 electrons, and dxy + dx²−y² − (dxz + dyz)/2 − dz² is +0.07, with z along the axis of Vzz. These counts move charge from anions to cations, so they compare only between sites with like neighbours, and to about 0.03 electron. A positive imbalance makes Vzz more positive, but uneven p orbitals, which aren't counted, often outweigh it.", "Where the asymmetry is near 1, Vzz's sign and axis say little.", "The remaining notes are on the crystal's structure and ground state.", "The crystal's relaxation began in space group Fddd with 16 atoms in the primitive cell, and didn't keep that symmetry.", "Against the structure on which the magnetic orders were first compared, the lowest one's relaxation strains the crystal by up to 5.6% and shifts atoms by up to 0.71 Å.", "Calculated moments can open a gap as narrow as this crystal's in one that is really a metal, as r²SCAN's do in TaSe₂, though a real gap may also be wider."]}, "run_times": {"this_property": ["r²SCAN+rVV10 single point with electric field gradients (32 atoms, 80 k-points, spin-polarised): 3.7 min on 16 vCPUs (Intel Xeon).", "r²SCAN+rVV10 single point (32 atoms, 80 k-points, spin-polarised): 4.2 min on 16 vCPUs (Intel Xeon).", "Together these used 2.1 vCPU-hours."]}}